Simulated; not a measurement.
{"formula": "Ba8ZrTi7O24", "space_group": "I4mm", "property": "pair of antisites", "of": {"defect": "Ti and Zr on each other's sites", "charge": 0}, "method": {"name": "r²SCAN supercell, relaxed in a fixed cell", "program": "dft", "known_error": "It wasn't checked against measurement; in seven tests a larger cell changed it by up to 0.34 eV, and may change it by more where the two atoms aren't neighbours or leave their sites."}, "notes": ["Two nearby atoms of unlike elements, from among Ba, Ti and Zr, were exchanged in a supercell of 80 atoms that repeats every 10.0 Å, and all atoms were relaxed in the fixed cell.", "Only the neutral defect was calculated, though in a crystal with a gap a charged one may cost less.", "An element's sites are numbered in the order in which the structure lists them.", "The remaining notes are on the crystal's structure and ground state.", "The gap in r²SCAN is typically 20 to 30% too narrow, by our tests."], "values": {"energy_to_exchange_two_nearby_atoms_eV": 0.0}, "structure": {"cell": {"a": 8.01, "c": 16.438}, "sites": [["Ba", "8c", 0.2455, 0.2455, 0], ["Ba", "8c", 0.2481, 0.2481, 0.2528], ["Zr", "2a", 0, 0, 0.6266], ["Ti", "2a", 0, 0, 0.1312], ["Ti", "2a", 0, 0, 0.3795], ["Ti", "2a", 0, 0, 0.8773], ["Ti", "4b", 0, 0.5, 0.1321], ["Ti", "4b", 0, 0.5, 0.381], ["O", "2a", 0, 0, 0.2433], ["O", "2a", 0, 0, 0.4918], ["O", "2a", 0, 0, 0.7503], ["O", "2a", 0, 0, 0.9914], ["O", "4b", 0, 0.5, 0.2431], ["O", "4b", 0, 0.5, 0.4911], ["O", "8d", 0.2487, 0, 0.1222], ["O", "8d", 0.2489, 0, 0.3712], ["O", "8d", 0.2512, 0, 0.8719], ["O", "8d", 0.2592, 0, 0.6199]], "relaxed_in": "r²SCAN", "starting_structure": "an ordered model of a disordered alloy, made by putting other elements into a structure from the Materials Project or the Crystallography Open Database and relaxing it with the learned potential PET-OMat"}, "ground_state": {"method": "r²SCAN", "program": "dft", "energy_above_hull_meV_per_atom": 5, "magnetic_order": "none"}, "notes_on_the_results": {"notes": ["The cheapest pair is Ti5–Zr (5.69 Å), whose exchange takes 0.00 eV.", "The mean distance to the atoms that were nearest to each site goes from 1.97 to 2.08 Å with Zr on Ti5's site (5 O) and from 2.09 to 2.02 Å with Ti on Zr's site (6 O, which end at 1.83 to 2.28 Å).", "The crystal's gap in r²SCAN is 2.25 eV, and the swap leaves no level deep in it, and no free electrons or holes.", "The swap is set against the supercell relaxed without it, which lies 0.19 eV under the undistorted crystal. A learned potential (PET-OMat) gave DFT its first guesses. It finds the crystal itself ready to distort, as DFT does, so it didn't look for other minima, and one may be lower. Also relaxed: another Ti5–Zr (5.69 Å), at the same energy; Ti1–Zr (5.66 Å), 0.04 eV higher; Ti4–Zr (4.01 Å), 0.07 eV higher; Ti3–Zr (4.12 Å), 0.13 eV higher; Ti2–Zr (4.06 Å), 0.13 eV higher. Further pairs were relaxed only with that potential, which puts Ba1–Zr (3.55 Å), Ba2–Zr (3.53 Å), Ba1–Ti2 (3.50 Å) and 9 more higher, though it can misrank them."]}, "run_times": {"this_property": ["The learned potential PET-OMat, relaxations of a supercell with an antisite pair (80 atoms, 18 defect positions): 60 s on 16 vCPUs (Intel Xeon).", "r²SCAN relaxation in a fixed cell, 6 runs (80 atoms, 8 k-points): from 32 s to 51 s (both of those: 6 steps) on 16 vCPUs (AMD EPYC), summing to 4.2 min.", "r²SCAN single point, 16 runs (80 atoms): from 33 s to 69 s (both of those: 16 k-points) on 16 vCPUs, summing to 13 min.", "r²SCAN single point, 2 runs (40 atoms): 16 s (16 k-points) and 20 s (32 k-points) on 4 vCPUs (AMD EPYC).", "Together these used 4.8 vCPU-hours.", "Its runs, timed or not, include those on the perfect crystal."]}}